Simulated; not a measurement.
{"step": "Ni(cyclo[C(CHCH3)CHCHCHCH])* → Ni* + cyclo[C(CHCH3)CHCHCHCH]*", "face": "δ-Ni₂Si(100)", "about": "Part of a network of reactions for the thermal atomic layer deposition of Ni2Si on itself. The slab was cut from the crystal at rev-vdW-DF2's lattice (a = 5.016, b = 3.715, c = 7.040 Å), and is 6.9 Å thick, with its lowest 44% of atoms held and Ni outermost. In rev-vdW-DF2 it had the lowest surface energy, by only 1 to 3%, of 57 endings of 9 low-index faces that aren't polar, each in its smallest cell, at chemical potentials midway between those of the film's equilibria with its two neighbouring solids. In rev-vdW-DF2's tests of this slab with Cl, CO and an adatom, a finer k-mesh than the energies' moved an energy of adsorption by up to 0.007 eV (0.5%), a wider cell (where the site was the same) by 0.009 eV (0.7%), and more held layers by 0.07 eV (5.0%), where the percentages are of those energies' mean size. The film is taken to be this form of the crystal, though it may grow in another, or be amorphous.", "method": "Plane-wave PAW DFT in our DFT code. rev-vdW-DF2 made the structures and vibrations, from starts that learned potentials proposed, and r²SCAN+rVV10, optB88-vdW and RPBE are single points on those structures. optB88-vdW is close kin to rev-vdW-DF2, so their agreement shows little, and RPBE has no dispersion, so it binds large fragments too weakly. A star marks what is adsorbed. Each fragment is alone in its cell on a clean face, where a film that grows is crowded and rough. Energies are electronic, with no zero-point energy unless they say so. The slab is Ni48Si24, with its lowest 32 atoms held, in a cell of 1.05 nm² by 25 Å, with a dipole correction. Its k-mesh is 2×2 shifted for structures and 3×3 for energies, which are extrapolated from a Gaussian smearing of 0.2 eV. Each energy had a search for lower electronic states. rev-vdW-DF2's also tested for a magnet, and the other methods have spin only where it found one. Wavenumbers are with the slab held still, so by the reduced mass the stretch of a bond to one of its atoms is too low, by up to about half where that atom is much the lighter. Reactants and products are each at their lowest found, and apart, from runs that aren't among those timed here. Atoms count as bonded within 1.22 times the sum of their covalent radii plus 0.1 Å, and hollows of different stacking aren't told apart.", "search": "The learned potential PET-MAD began 32 scans, and refined the lowest, which it also tried at 24 other places. Another learned potential climbed from 32 copies of the lowest tops. DFT tried 3 of the lowest paths, and a lower one may exist. Moves between sites and conformers are taken to be faster than the step. One calculator jumped between all these structures, which is the likely cause of any warning on its trajectory's energy.", "known_errors": ["Against 15 barriers of small molecules on Ru, Rh, Ir and NiAl, derived from measurements (three are those of functionals that match molecular beams, one of them RPBE), the mean absolute error was 0.41 eV (46% of the mean size) in rev-vdW-DF2, 0.50 (55%) in r²SCAN+rVV10, 0.35 (39%) in optB88-vdW and 0.16 (18%) in RPBE. On average rev-vdW-DF2 put the 7 from the gas 0.56 eV (77%) too low, the 5 splittings on the surface 0.29 eV (31%) too low and the 3 recombinations 0.28 eV (22%) too high. In rev-vdW-DF2, 29 differences between them of over 0.2 eV (0.87 on average) were 58% off, and 86% had the right sign. So rev-vdW-DF2 missed our pass mark (0.2 eV and 25%, with differences under 50% off and 85% right in sign). RPBE met it. Trends between faces are barely tested. No measured case had a halogen, a precursor or a large ligand, or was on Mo or a silicide.", "In all 26 whole reactions that were checked against tabulated enthalpies (of metal halides, carbonyls and RuO₄), all four methods put the way from the gaseous precursor to the film too far uphill, by a mean 1.6 to 1.9 eV a molecule (47% to 57% of the mean size). Their spread doesn't show this error, and how it's shared among the steps is unknown.", "A random 162 steps were searched again on PET-MAD alone, about three times as hard and from another seed. In rev-vdW-DF2 its top was over 0.1 eV lower (about 14% of a typical barrier) in 24, and that much higher in 11. Only 10 of the lower ones were converged saddles that lead to the products, and those were at most 0.5 eV lower.", "As a test of the program alone, VASP made r²SCAN+rVV10 single points on the same structures for 1099 steps of smaller fragments without spin. Its barriers differed from our DFT code's by a mean 0.004 eV (0.6% of their mean size), and by at most 0.03."], "outcome": "The top is a saddle that was converged on DFT's forces, with a negative curvature along its mode. DFT relaxations from its two sides gave the structures before and after it. Those could stop at 0.05 eV/Å, so either may be a shelf and no true minimum.", "top_above_the_reactants_eV": {"rev-vdW-DF2": 0.96, "r²SCAN+rVV10": 1.02, "optB88-vdW": 0.91, "RPBE": 0.91, "range": "0.11 eV, 12% of their mean size (0.11 eV without RPBE)"}, "reaction_energy_eV": {"rev-vdW-DF2": 0.54, "r²SCAN+rVV10": 0.65, "optB88-vdW": 0.52, "RPBE": 0.48, "range": "0.17 eV, 31% of their mean size (0.13 eV without RPBE)", "signs": "agree"}, "rates": {"about": "By transition-state theory, at kT/h over the highest in free energy of the top and the two sides, with no tunnelling, diffusion or count of equivalent paths. Where two fragments meet, a constant is per site, and is to be multiplied by both coverages. The adsorbate's atoms vibrate harmonically on a rigid slab, with imaginary modes and those under 50 cm⁻¹ raised to that, which understates the entropy of what is loosely bound.", "°C": [200, 300, 400], "forward": {"rev-vdW-DF2_zero_point_change_to_the_top_eV": -0.03, "rev-vdW-DF2_prefactor_over_the_top_at_300_°C_per_s": "1.5e+13", "log10_rate_constant_per_s": {"rev-vdW-DF2": [3.2, 4.9, 6.2], "r²SCAN+rVV10": [2.5, 4.4, 5.7], "optB88-vdW": [3.7, 5.4, 6.6], "RPBE": [3.8, 5.4, 6.6], "range": [1.3, 1.0, 0.9], "range_without_RPBE": [1.2, 1.0, 0.9]}}, "backward": {"rev-vdW-DF2_zero_point_change_to_the_top_eV": 0.0, "rev-vdW-DF2_prefactor_over_the_top_at_300_°C_per_s": "7.5e+12", "log10_rate_constant_per_s": {"rev-vdW-DF2": [8.3, 9.1, 9.7], "r²SCAN+rVV10": [8.9, 9.6, 10.1], "optB88-vdW": [8.6, 9.4, 9.9], "RPBE": [8.3, 9.1, 9.7], "range": [0.6, 0.5, 0.4], "range_without_RPBE": [0.6, 0.5, 0.4]}}}, "in_rev-vdW-DF2": {"apart": {"Ni(cyclo[C(CHCH3)CHCHCHCH])*": "Ni to 4 Ni and 3 Si; C to 1 Ni (×4)", "Ni*": "Ni to 4 Ni and 3 Si", "cyclo[C(CHCH3)CHCHCHCH]*": "C to 1 Ni (×5); C to 2 Ni"}, "along_the_path": {"before": {"eV_against_the_top_on_the_structures_mesh": -0.42, "parting_Ni1–C15_Å": 2.01, "bonded": "Ni to 2 Ni and 2 Si; C to 1 Ni (×4)"}, "top": {"eV_against_the_top_on_the_structures_mesh": 0.0, "parting_Ni1–C15_Å": 2.69, "bonded": "Ni to 4 Ni and 2 Si; C to 1 Ni (×4)"}, "after": {"eV_against_the_top_on_the_structures_mesh": -0.33, "parting_Ni1–C15_Å": 3.98, "bonded": "Ni to 4 Ni and 3 Si; C to 1 Ni (×5); C to 2 Ni"}}, "at_the_top": {"bonds_to_the_slab_Å": {"Ni1–Si(s)": [2.24, 2.28], "Ni1–Ni(s)": [2.4, 2.57, 2.66, 2.7], "C6–Ni(s)": [2.02], "C8–Ni(s)": [2.12], "C13–Ni(s)": [2.04], "C15–Ni(s)": [2.27]}, "own_bonds_Å": {"C2–C6": 1.51, "C6–C8": 1.43, "C8–C9": 1.45, "C9–C11": 1.38, "C11–C13": 1.45, "C8–C15": 1.48, "C13–C15": 1.43}, "bader_charge_e": -0.35, "bader_charges_e": {"Ni1": -0.08, "C2": 0.03, "C6": -0.09, "C8": -0.09, "C9": -0.04, "C11": -0.04, "C13": -0.12, "C15": -0.13}, "work_function_eV": {"clean": 4.95, "with_it": 4.25}, "d_band_centre_of_the_bonded_atoms_when_clean_eV": -1.58, "largest_move_of_a_slab_atom_Å": 0.38, "wavenumbers_cm-1": "49i 63 72 83 142 183 189 206 220 230 245 307 387 432 569 604 637 723 739 776 814 847 858 875 948 992 1005 1018 1054 1066 1170 1220 1296 1315 1347 1353 1408 1423 1437 1461 2900 2920 2957 2993 3008 3092 3109 3126", "structure_Å": "Ni1 0.00 0.00 0.35; C2 -1.07 2.58 2.60; H3 -1.09 2.60 3.70; H4 -1.10 1.52 2.28; H5 -2.00 3.05 2.24; C6 0.14 3.31 2.10; H7 0.16 4.37 2.39; C8 1.43 2.72 1.97; C9 2.69 3.43 2.18; H10 2.77 4.52 2.24; C11 3.72 2.52 2.28; H12 4.77 2.75 2.45; C13 3.19 1.17 2.13; H14 3.69 0.27 2.47; C15 1.78 1.29 1.91; H16 1.07 0.48 2.16; Ni(s) -0.47 -0.44 -1.95; Ni(s) 1.23 1.37 -1.44; Si(s) -0.98 1.78 -0.68; Si(s) 1.79 -0.87 -0.69; Ni(s) -2.52 0.06 -0.62; Ni(s) 0.13 -2.46 -0.63; Ni(s) 0.59 3.32 0.12; Ni(s) 3.10 0.88 0.11"}}, "run_times": ["a search for a fragment's poses with the learned potential PET-MAD (88 atoms): 940 s on 16 vCPUs (AMD EPYC).", "a search for a step's saddles with the learned potential PET-MAD (88 atoms): 1,367 s on 16 vCPUs (AMD EPYC).", "rev-vdW-DF2 search for a saddle and its ends in our DFT code, with the learned potential PET-MAD choosing the steps, 2 runs (88 atoms): 712 to 1,220 s each on 16 vCPUs (AMD EPYC).", "rev-vdW-DF2 relaxation of a slab in our DFT code (72 atoms): 23 s on 16 vCPUs (AMD EPYC).", "rev-vdW-DF2 single point on a slab in our DFT code, with a search for lower electronic states, 3 runs (72 to 88 atoms): 17 to 423 s each on 16 vCPUs (AMD EPYC).", "r²SCAN+rVV10 single point on a slab in our DFT code, with a search for lower electronic states, 2 runs (72 to 88 atoms): 100 to 167 s each on 16 vCPUs (AMD EPYC).", "optB88-vdW single point on a slab in our DFT code, with a search for lower electronic states, 2 runs (72 to 88 atoms): 37 to 66 s each on 16 vCPUs (AMD EPYC).", "RPBE single point on a slab in our DFT code, with a search for lower electronic states, 2 runs (72 to 88 atoms): 30 to 58 s each on 16 vCPUs (AMD EPYC).", "searches for saddles and their ends with a learned potential, and not DFT (88 atoms): 31 s on one shared H100.", "rev-vdW-DF2 force constants of an adsorbate by finite differences in our DFT code, 3 runs (88 atoms): 561 to 784 s each on 16 vCPUs (AMD EPYC)."]}